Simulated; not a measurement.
{"formula": "BiInTeS2", "space_group": "P2_1/m", "property": "point defect", "of": {"defect": "F on S's site", "site": ["S", "2e", 0.9015, 0.25, 0.5711]}, "method": {"name": "HSE06 supercell at one k-point, with the atoms held where r²SCAN+rVV10 left them after a search in PBEsol, and corrected for its size", "program": "VASP 6.6.1, with our DFT code for the band gap and the permittivities, and pydefect 0.10.1 for the correction"}, "notes": ["Charges from +1 to −1 were calculated, in a supercell of 50 atoms whose images lie 11.0 Å apart. There, at one mean-value k-point, away from Γ, VASP relaxed twelve defect structures with PBEsol, and then, with r²SCAN+rVV10, the best at each charge that the defect held. A relaxation stops, often at its first step in the second functional, once it is predicted to gain under 4 meV more in the first or 8 meV in the second, and that gain is counted. One that runs out of steps may have up to 50 meV left. The size correction (after Kumagai and Oba) uses a static permittivity of 20 to 109 by axis. Of two sites it is on the one that is lowest at a charge of +1, by 0.17 eV in PBEsol. Its other charges were started only there, and on another site its levels may differ.", "Only the nearest neighbours are listed, so longer bonds may be left out.", "The remaining notes are on the crystal's structure and ground state.", "With spin–orbit coupling a gap in r²SCAN+rVV10 is usually too narrow, so it needn't be nearer the real one than the gap without."], "caution": "Some of these results are doubtful; see the notes after them.", "values": {"host_band_gap_eV": 1.61, "stable_charges": [1, -1], "transition_levels": [{"charges": "+1/-1", "above_valence_band_eV": 1.5, "below_conduction_band_eV": 0.11}]}, "structure": {"cell": {"a": 6.748, "b": 5.321, "c": 7.947, "beta": 96.66}, "sites": [["Bi", "2e", 0.2416, 0.25, 0.4084], ["In", "2e", 0.1172, 0.25, 0.8619], ["Te", "2e", 0.4946, 0.25, 0.7628], ["S", "2e", 0.9015, 0.25, 0.5711], ["S", "2e", 0.9453, 0.25, 0.1215]], "relaxed_in": "r²SCAN+rVV10", "starting_structure": "a calculated one from the Alexandria database"}, "ground_state": {"method": "r²SCAN+rVV10", "program": "our DFT code", "energy_above_hull_meV_per_atom": 110, "magnetic_order": "none"}, "notes_on_the_results": {"notes": ["VASP then ran HSE06 on two of the defect's structures and on the perfect cell, with the atoms held. Those are the states that were stable in r²SCAN or might become so, and the hybrid hasn't tested any other charge. The valence-band top is the perfect cell's highest level, moved by r²SCAN's step from its k-point to the true top, and the gap of 1.6 eV is HSE06's by our DFT code. These values leave out spin–orbit coupling, which narrows the ground state's gap by 0.12 eV.", "As the Fermi level rises through the gap, the defect's charge goes from +1 to −1. (+1/−1) lies 1.50 eV above the valence-band top and 0.11 eV below the conduction-band bottom. It takes more than one electron at once (negative U), and there the charge 0 lies 0.11 eV higher by a hydrogen-like estimate.", "Counting from the valence-band top, the study from r²SCAN+rVV10's energies, in the same gap, has (+1/−1) at 1.41 eV.", "At a charge of +1, it has 1 In at 2.14 Å and 1 Bi at 2.51 Å, where S had 1 In at 2.58 Å and 3 Bi at 2.76 to 2.84 Å (of which 2 Bi are now 3.32 to 3.55 Å away), and lies 0.6 Å off the site. At a charge of −1, it has 3 Bi at 2.41 to 2.78 Å, where S had 1 In at 2.58 Å and 3 Bi at 2.76 to 2.84 Å (of which 1 Bi is now 4.27 Å away and 1 In is now 3.76 Å away), and lies 1.6 Å off the site, and one Bi atom has moved 1.1 Å towards the defect's site.", "At a charge of −1 the extra electrons spread widely from each of the search's usual starting structures that settled in PBEsol, whose conduction band lies too low. So four distorted starting structures were relaxed again at a k-point where that band lies 0.60 eV higher. The lowest structure that kept those electrons localised was relaxed in r²SCAN+rVV10 at the usual k-point, and kept them there too.", "The level (+1/−1) lies so near the conduction-band bottom that the charge −1 may not be stable.", "The remaining notes are on the crystal's structure and ground state.", "Spin–orbit coupling narrows the gap in r²SCAN+rVV10 little, if at all. In our tests on such compounds of Pb, Bi or Po, that gap was typically 20 to 30% narrower than HSE06's, which may itself be too wide."], "on_the_method": {"known_error": "Twenty donors' levels were 0.13 eV from measured ones on average, but the eight deeper than 0.1 eV were 0.3 off and the worst 1.2."}}, "run_times": {"this_property": ["Our DFT code, r²SCAN single point, 2 runs (10 atoms): 6 s (36 k-points) and 17 s (150 k-points) on 4 vCPUs (AMD EPYC).", "Our DFT code, r²SCAN single point with band energies (10 atoms, 36 k-points, bands at 97 k-points): 9 s on 16 vCPUs (AMD EPYC).", "Our DFT code, r²SCAN single point with band energies, 4 runs (10 atoms): from 9 s (36 k-points, bands at 10 k-points) to 22 s (36 k-points, bands at 67 k-points) on 4 vCPUs, summing to 55 s.", "Our DFT code, HSE06 single point with band energies (10 atoms, 75 k-points, bands at 9 k-points): 6.4 min on 16 vCPUs (AMD EPYC).", "Our DFT code, r²SCAN DFPT Γ-point phonons, permittivity and Born charges with their ground state (10 atoms, 60 k-points, 280-point k-mesh for the density and further k-points of its own for the field's response): 98 s on 16 vCPUs (AMD EPYC).", "Our DFT code, r²SCAN DFPT Γ-point phonons with their ground state (10 atoms, 210 k-points): 56 s on 16 vCPUs (AMD EPYC).", "pydefect, finite-size charge corrections, 14 runs: 2 to 3 s each on 4 vCPUs (AMD EPYC), summing to 40 s.", "Its runs, timed or not, include those on the perfect crystal, and the semilocal search for the defect's structures."]}}